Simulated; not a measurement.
{"formula": "KBrCl3", "space_group": "P1", "property": "relaxed structure and formation energy", "method": {"name": "r²SCAN+rVV10", "program": "dft"}, "notes": ["The hull is built from a list of measured and predicted phases of these elements, in the same method. Most of those were relaxed by a learned potential and then loosely by DFT, which in a few left the potential's cell as it was.", "A label such as K1 counts that element's sites, in the structure's order.", "The formation energy is relative to bcc K, solid Br₂ and Cl₂ molecules.", "Our list of phases has no other structure of this formula, so none was compared.", "The gap of a halide in r²SCAN+rVV10 is typically 25 to 35% too narrow, by our tests."], "structure": {"cell": {"a": 5.246, "b": 6.931, "c": 8.326, "alpha": 97.97, "beta": 90.19, "gamma": 100.09}, "sites": [["K", "1a", 0, 0, 0], ["K", "1a", 0.4759, 0.6451, 0.4805], ["Br", "1a", 0.4095, 0.1243, 0.3251], ["Br", "1a", 0.7588, 0.2829, 0.7333], ["Cl", "1a", 0.005, 0.8799, 0.3607], ["Cl", "1a", 0.2345, 0.6331, 0.1217], ["Cl", "1a", 0.4425, 0.476, 0.9551], ["Cl", "1a", 0.5039, -0.0321, 0.7869], ["Cl", "1a", 0.7858, 0.3343, 0.2754], ["Cl", "1a", 0.9763, 0.6008, 0.6947]], "relaxed_in": "r²SCAN+rVV10", "before_relaxation": {"source": "a calculated one from the Open Quantum Materials Database", "space_group": "P1", "cell": {"a": 5.223, "b": 7.204, "c": 8.792, "alpha": 98.65, "beta": 90.37, "gamma": 101.37}, "sites": [["K", "1a", 0, 0, 0], ["K", "1a", 0.4883, 0.6732, 0.4803], ["Br", "1a", 0.437, 0.1438, 0.3153], ["Br", "1a", 0.7583, 0.3145, 0.7322], ["Cl", "1a", 0.0394, 0.8931, 0.3506], ["Cl", "1a", 0.2674, 0.6581, 0.1203], ["Cl", "1a", 0.466, 0.5054, 0.9544], ["Cl", "1a", 0.5179, 0.0042, 0.7836], ["Cl", "1a", 0.8093, 0.3597, 0.2674], ["Cl", "1a", 0.9764, 0.6246, 0.6897]]}}, "values": {"formation_energy_eV_per_atom": -1.025, "energy_above_hull_meV_per_atom": 25, "cohesive_energy_eV_per_atom": 2.29, "band_gap_eV": 2.62, "gap_is_direct": false, "least_direct_gap_eV": 2.64, "density_g_per_cm3": 2.54, "volume_Å3_per_atom": 29.51, "magnetic_order": "none", "dimensions_of_bonding": 3, "is_polar": true, "nearest_neighbours_Å": {"Cl–Cl": 2.08, "Br–Cl": 2.31, "K–Cl": 3.1}, "neighbours": {"K1": "7 Cl at 3.10 to 3.75 Å and 2 Br at 3.37 and 3.53 Å [2 more Cl at 4.22 to 4.32 Å]", "K2": "7 Cl at 3.14 to 3.40 Å and 2 Br at 3.62 and 3.80 Å [1 more Br at 3.96 Å]", "Br1": "2 Cl at 2.31 and 2.52 Å (176° apart) and 3 K (1 at 3.37, 1 at 3.62 and 1 at 3.80 Å)", "Br2": "2 Cl at 2.36 and 2.45 Å (175° apart) and 1 K at 3.53 Å", "Cl1, Cl4 and Cl6": "1 Br at 2.36 to 2.52 Å and 3 K at 3.10 to 3.47 Å", "Cl2": "1 Cl at 2.08 Å and 2 K at 3.23 and 3.29 Å", "Cl3": "1 Cl at 2.08 Å and 1 K at 3.75 Å", "Cl5": "1 Br at 2.31 Å and 2 K at 3.23 and 3.37 Å"}, "lowest_mixture_of_other_formulas": [{"formula": "KBrCl2", "space_group": "P2_1/c", "share_of_atoms": 0.8, "formation_energy_eV_per_atom": -1.261, "structure_is_from": "OQMD"}, {"formula": "Cl2", "space_group": "Cmce", "share_of_atoms": 0.2, "formation_energy_eV_per_atom": -0.207, "structure_is_from": "the Materials Project"}], "energy_above_that_mixture_meV_per_atom": 25}, "notes_on_the_results": {"notes": ["DFT reaches this structure both by itself and after a learned potential has taken the relaxation's first steps. No distortion of lower symmetry was looked for, except any that an order of spins or orbitals brings, so the crystal may be unstable against one.", "No moments survive from a start with parallel spins.", "The band gap is indirect, from the zone-boundary point k = (0.5, 0, 0) to the zone-boundary point k = (0, 0.5, 0). The least direct gap lies at the zone-boundary point k = (0.5, 0, 0). Here k is in the reciprocal axes of the conventional cell."], "on_the_method": {"known_error": "On compounds with a large volume per atom in our tests, it missed measured formation enthalpies by 0.06 eV per atom and volumes by 1.7% on average. Its competing phases and elements may have used any of our builds. Put on one zero, their energies agreed within 0.13 meV per atom in nine of ten, but about one magnetic run in fifty ended in another state."}}, "run_times": {"relaxation_and_ground_state": ["The learned potential PET-MAD, first guess at the structure, which DFT may not use (10 atoms): 14 s on 4 vCPUs (Intel Xeon).", "r²SCAN+rVV10 single point, 3 runs (10 atoms): from 5 s (36 k-points, spin-polarised) to 6 s (140 k-points) on 16 vCPUs (AMD EPYC), summing to 17 s.", "r²SCAN+rVV10 relaxation, 2 runs (10 atoms): 6 s (24 k-points, 7 steps) and 10 s (36 k-points, 10 steps) on 16 vCPUs (AMD EPYC).", "r²SCAN+rVV10 single point with band energies, 2 runs (10 atoms, 36 k-points): 12 s (bands at 52 k-points) and 13 s (bands at 130 k-points) on 16 vCPUs (Intel Xeon).", "Together these used 16 vCPU-minutes."]}}